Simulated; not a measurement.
{"formula": "TlCrMo2O8", "space_group": "Pnma", "property": "orbital make-up of the electronic states", "method": {"name": "r²SCAN+U (U = 1 eV on Cr and 2.7 eV on Mo), with Löwdin's projections of the states", "program": "our DFT code", "known_error": "In our tests on eleven compounds of Cr to Ni, VASP's U, which acts on other orbitals than our DFT code's, gave the d states 1 to 9 points more of the valence edge, in one made the lowest empty state another band's, and moved the d states' centre up by up to 0.4 eV and the anion's p down by up to 0.6 in the five where those were compared, while another choice of orbitals often changes a share by 10 to 60% of itself."}, "notes": ["Our DFT code projects the states on free atoms' orbitals, made orthogonal by Löwdin's method, and our own script averages over energy, so counts and shares are approximate.", "A shell's centre is the mean energy of the middle 80% of its filled states, over all its element's atoms, and its marks are the means around their 10% and 90% points. Its count includes its share of the bonds, so a formally empty shell has one too.", "What a shell has below the lowest energy that is counted, as in the 2s bands of N, O and F, is left out, so its count can be short.", "Energies are from the valence-band top, and states are counted down to −12 eV, or −17 for Tl 6s. A shell may have gaps between its marks, so its centre is a mean and needn't be a level. Weight in a distant band can pull a mark far out, and the centre too.", "The U lowers the filled states of the shell that it acts on and raises the empty ones, so these figures depend on its size.", "The shares of the highest filled and the lowest empty state are means over any states that are degenerate with them. Those within 0.3 eV can differ, since a flatter band nearby can outweigh that state.", "The rest of the states lies in shells that aren't named, such as most elements' outer s, or in no orbital, as between the atoms. Most metals' empty p shells aren't projected on, so their neighbours' counts and shares take in part of that weight.", "These states are calculated without spin–orbit coupling, which would split Tl 6p.", "The remaining notes are on the crystal's structure and ground state.", "In our tests on oxides, the gap in r²SCAN with a U missed measured ones by 0.5 eV on average, and was about as often too wide as too narrow.", "r²SCAN+U can choose the wrong magnetic order, or give one to a crystal that really has none."], "structure": {"cell": {"a": 14.824, "b": 5.65, "c": 8.895}, "sites": [["Tl", "4c", 0.1163, 0.25, 0.0686], ["Cr", "4c", 0.3757, 0.25, 0.1776], ["Mo", "4c", 0.2199, 0.25, 0.4909], ["Mo", "4c", 0.4738, 0.25, 0.7967], ["O", "4c", 0.1293, 0.25, 0.3702], ["O", "4c", 0.3184, 0.25, 0.3771], ["O", "4c", 0.3818, 0.25, 0.6763], ["O", "4c", 0.4378, 0.25, 0.9854], ["O", "8d", 0.0407, 0.5032, 0.7483], ["O", "8d", 0.2115, 0.5123, 0.6034]], "relaxed_in": "r²SCAN+U (U = 1 eV on Cr and 2.7 eV on Mo)", "starting_structure": "a calculated one from the Materials Project"}, "values": {"filled_shells": {"Tl 6s": {"electrons_per_atom": 1.9, "centre_eV": -2.62, "lower_mark_eV": -5.4, "upper_mark_eV": -1.0}, "Tl 6p": {"electrons_per_atom": 0.5, "centre_eV": -3.11, "lower_mark_eV": -5.2, "upper_mark_eV": -0.9}, "Cr 3d": {"electrons_per_atom": 4.0, "centre_eV": -2.11, "lower_mark_eV": -5.1, "upper_mark_eV": -0.1}, "Mo 4d": {"electrons_per_atom": 3.4, "centre_eV": -4.51, "lower_mark_eV": -5.5, "upper_mark_eV": -2.7}, "O 2p": {"electrons_per_atom": 4.8, "centre_eV": -2.92, "lower_mark_eV": -5.2, "upper_mark_eV": -1.2}}, "shares_within_0.3_eV_of_the_valence_band_top_percent": {"Cr 3d": 55, "O 2p": 37, "Mo 4d": 3, "Tl 6p": 1, "Tl 6s": 1, "the rest": 3}, "shares_within_0.3_eV_of_the_conduction_band_bottom_percent": {"Cr 3d": 36, "Mo 4d": 34, "O 2p": 19, "Tl 6p": 2, "the rest": 9}, "shares_of_the_highest_filled_state_percent": {"Cr 3d": 54, "O 2p": 40, "Mo 4d": 1, "Tl 6p": 1, "the rest": 4}, "shares_of_the_lowest_empty_state_percent": {"Mo 4d": 39, "Cr 3d": 34, "O 2p": 18, "Tl 6p": 3, "the rest": 7}}, "ground_state": {"method": "r²SCAN+U", "program": "our DFT code", "energy_above_hull_meV_per_atom": 0, "magnetic_order": "antiferromagnetic"}, "run_times": {"this_property": ["Our DFT code, r²SCAN+U single point with density of states (96 atoms, 3×3×3 k-mesh, 140-point k-mesh for the density of states, spin-polarised): 16 min on 16 vCPUs (AMD EPYC)."]}}